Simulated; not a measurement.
{"material": "amorphous Zn₇₈Zr₁₃Ge₉ oxide", "family": "amorphous oxide semiconductors", "design": {"base": "Zn", "second": "Zr", "second_percent": 13, "third": "Ge", "third_percent": 9, "fourth": null, "fourth_percent": 0}, "nominal_atomic_percent": {"Ge": 4.05, "O": 54.95, "Zn": 35.14, "Zr": 5.86}, "method": "One cell of this glass, which learned potentials quenched from the melt and DFT then relaxed. One cell's values scatter about the glass's. Springs kept the hot anions from pairing. So fast a quench leaves more disorder than a real glass has, and the composition may really crystallise or unmix. VASP then calculated the cells in r²SCAN+rVV10 at one k-point, without spin. A cell counts as relaxed if no force is over 0.15 eV/Å. A learned potential proposes how the ions follow a strain or a field, and directions in which it slides are pinned. That can leave one cell's modulus a fifth too high. The moduli are Voigt's averages, an upper bound. Neighbours are counted within 1.32 times the cation's usual distance to its three nearest anions, and their means are over the cations. The mean bond length averages each kind of bond's median. The formation energy is from the elements' crystals and molecules, whose runs had their own cutoff and k-meshes, with no correction. The electrons' responses are plain r²SCAN's. ε∞ is from our DFT code, by perturbation theory on a 3×3×3 mesh, with the cells as VASP had relaxed them. The ions' part of κ is VASP's, with Born charges from a finite field at one k-point. The spectrum is VASP's, of independent electrons on a 3×3×3 mesh, with the empty bands raised by HSE06's shift. Tauc's line is fitted where α is 30,000 to 200,000 per cm, and no gap is given where it ends well below the cells' lowest transitions. The index is at 633 nm, from our DFT code's ε∞, with that spectrum's dispersion.", "check_against_measurements": {"summary": "Against measurements on dense films and bulk glasses of oxides and oxynitrides, this method's mean error, and its root-mean-square error in a change, were: density 1% low and 5% (45 cases); Young's modulus 18% low and 21% (29 cases); index 1% high and 3% (34 cases); dielectric constant κ 3% low and 37% (76 cases); Tauc gap 13% low and 23% (31 cases, and 1 with no value). Over amorphous materials of all sorts, they were 1% high and 2% for 50 bond lengths, and 1% high and 13% for 53 coordination numbers. No formation energy or thermal conductivity was compared. Those cases had ε∞ from VASP's finite field at one k-point, so the index and κ with our DFT code's ε∞ haven't been compared with measurements.", "properties": {"density": {"bar": "met", "least_change_taken_as_resolved": "12%"}, "Young's modulus": {"bar": "missed, with an error in a change of 21% (23% among films), against a bar of 11% and 64% for predicting no change", "least_change_taken_as_resolved": "26%"}, "refractive index": {"bar": "missed, with an error in a change of 4.1% among films, against a bar of 3.5% and 19% for predicting no change", "least_change_taken_as_resolved": "7%"}, "dielectric constant κ": {"bar": "missed, with an error in a change of 37% (45% among films), against a bar of 15% and 90% for predicting no change", "least_change_taken_as_resolved": "57%"}, "mean bond length": {"bar": "missed, with an error in a change of 2.7% among films, against a bar of 2% and 22% for predicting no change", "least_change_taken_as_resolved": "4%"}, "mean coordination number": {"bar": "missed, with an error in a change of 13% (15% among films), against a bar of 10% and 69% for predicting no change", "least_change_taken_as_resolved": "17%"}}}, "atoms_in_the_cell": {"Ge": 4, "O": 56, "Zn": 36, "Zr": 6}, "density_g_per_cm3": 5.61, "youngs_modulus_gpa": 111.234, "mean_coordination": 4.543, "mean_bond_length_angstrom": 1.995, "formation_energy_ev_per_atom": -1.965, "static_dielectric_constant": 15.238, "refractive_index": 2.075, "bulk_modulus_gpa": 112.829, "shear_modulus_gpa": 41.639, "electronic_dielectric_constant": 4.145, "hse06_gap_between_levels_at_gamma_ev": 3.058, "failures": [], "structure_from_the_learned_potential": {"cubic_cell_side_angstrom": 10.669, "positions_angstrom": {"Ge": [[10.435, 5.898, 0.863], [0.985, 9.305, 5.187], [2.333, 3.602, 0.525], [9.347, 3.466, 5.753]], "O": [[2.511, 2.389, 7.179], [5.949, 9.298, 0.54], [5.439, 1.521, 5.879], [8.083, 0.036, 7.834], [5.897, 6.5, 0.417], [8.116, 8.724, 2.54], [0.354, 10.526, 1.188], [8.476, 0.604, 0.085], [1.777, 9.233, 3.586], [6.337, 3.586, 0.03], [9.512, 3.647, 4.031], [5.056, 4.301, 7.739], [9.506, 2.516, 1.68], [3.006, 1.203, 4.168], [4.483, 9.884, 6.766], [3.102, 10.305, 8.993], [5.987, 0.877, 9.246], [6.696, 4.022, 3.053], [5.446, 1.539, 2.609], [5.01, 9.504, 3.673], [9.147, 2.753, 9.292], [1.111, 2.978, 9.874], [5.395, 6.736, 3.054], [10.005, 4.837, 6.717], [10.274, 2.104, 6.339], [2.86, 7.447, 0.847], [9.453, 7.952, 7.405], [3.833, 7.31, 8.718], [2.598, 6.415, 3.924], [1.662, 10.419, 6.356], [6.6, 8.339, 8.526], [3.285, 10.538, 1.106], [7.011, 9.335, 5.739], [4.793, 4.0, 4.872], [0.975, 4.777, 1.513], [7.615, 3.302, 6.016], [8.757, 5.487, 1.211], [1.584, 3.934, 4.6], [10.647, 7.45, 1.751], [7.72, 0.929, 4.023], [2.928, 4.832, 9.928], [1.593, 2.279, 1.563], [7.07, 6.217, 5.903], [3.795, 2.546, 10.637], [3.604, 4.313, 1.839], [4.295, 7.348, 6.129], [10.184, 6.502, 4.596], [0.033, 5.925, 9.801], [0.136, 0.378, 8.981], [0.472, 1.253, 3.795], [9.948, 9.378, 4.839], [8.928, 8.632, 10.105], [7.905, 5.404, 8.746], [1.582, 7.881, 6.074], [1.483, 8.345, 9.087], [2.11, 5.376, 7.177]], "Zn": [[9.601, 9.219, 1.159], [4.236, 0.063, 5.049], [8.982, 6.545, 6.138], [1.873, 3.862, 8.314], [8.442, 3.971, 2.373], [5.182, 3.099, 1.552], [9.712, 4.541, 8.767], [7.021, 9.761, 3.898], [8.275, 7.277, 8.807], [9.366, 1.307, 3.321], [6.138, 5.457, 4.325], [1.823, 0.837, 8.125], [5.238, 7.826, 9.87], [2.093, 6.595, 9.737], [6.595, 7.734, 1.818], [6.202, 0.187, 7.097], [3.996, 5.86, 7.319], [4.239, 6.16, 1.475], [7.272, 5.265, 10.591], [2.393, 9.245, 10.606], [5.048, 10.412, 1.938], [9.493, 7.849, 3.521], [4.231, 2.949, 6.472], [9.462, 1.368, 7.901], [6.889, 4.704, 7.197], [4.201, 0.784, 10.032], [1.833, 7.519, 2.485], [7.406, 2.175, 10.003], [4.734, 3.877, 9.556], [4.217, 7.75, 4.232], [8.772, 9.498, 6.418], [10.431, 9.056, 8.821], [6.101, 7.91, 6.611], [0.54, 3.36, 2.982], [3.289, 4.428, 3.759], [1.509, 1.933, 5.425]], "Zr": [[1.247, 5.835, 5.412], [1.977, 0.493, 2.612], [3.029, 8.751, 7.472], [10.428, 1.59, 0.129], [7.301, 9.988, 9.75], [6.321, 2.364, 4.246]]}}, "structure_relaxed_by_dft": {"cubic_cell_side_angstrom": 10.656, "positions_angstrom": {"Ge": [[10.42, 5.907, 0.868], [0.975, 9.304, 5.169], [2.33, 3.607, 0.527], [9.348, 3.459, 5.744]], "O": [[2.516, 2.383, 7.179], [5.944, 9.283, 0.538], [5.433, 1.517, 5.864], [8.077, 0.032, 7.825], [5.886, 6.484, 0.406], [8.096, 8.707, 2.537], [0.344, 10.523, 1.207], [8.473, 0.593, 0.088], [1.792, 9.225, 3.58], [6.336, 3.58, 0.042], [9.495, 3.637, 4.019], [5.056, 4.288, 7.735], [9.491, 2.522, 1.665], [3.008, 1.228, 4.158], [4.466, 9.885, 6.775], [3.1, 10.281, 8.98], [5.99, 0.879, 9.226], [6.674, 4.022, 3.051], [5.476, 1.526, 2.595], [4.99, 9.495, 3.67], [9.132, 2.746, 9.285], [1.086, 3.002, 9.863], [5.386, 6.729, 3.048], [9.999, 4.83, 6.719], [10.28, 2.1, 6.335], [2.86, 7.438, 0.843], [9.447, 7.947, 7.398], [3.833, 7.291, 8.699], [2.592, 6.404, 3.924], [1.66, 10.418, 6.34], [6.592, 8.334, 8.518], [3.281, 10.536, 1.098], [6.991, 9.32, 5.735], [4.79, 3.994, 4.873], [0.975, 4.785, 1.52], [7.612, 3.287, 6.007], [8.74, 5.505, 1.228], [1.579, 3.926, 4.604], [10.637, 7.457, 1.758], [7.719, 0.916, 4.038], [2.928, 4.838, 9.921], [1.586, 2.282, 1.56], [7.06, 6.204, 5.9], [3.788, 2.547, 10.61], [3.595, 4.3, 1.839], [4.282, 7.35, 6.119], [10.159, 6.473, 4.593], [0.027, 5.93, 9.789], [0.141, 0.374, 8.975], [0.465, 1.229, 3.791], [9.923, 9.358, 4.82], [8.919, 8.623, 10.098], [7.901, 5.393, 8.737], [1.568, 7.874, 6.058], [1.484, 8.332, 9.065], [2.098, 5.381, 7.184]], "Zn": [[9.577, 9.224, 1.17], [4.218, 0.068, 5.053], [8.968, 6.535, 6.142], [1.873, 3.853, 8.303], [8.417, 3.962, 2.359], [5.18, 3.093, 1.555], [9.713, 4.53, 8.762], [7.0, 9.744, 3.891], [8.272, 7.263, 8.805], [9.348, 1.291, 3.288], [6.125, 5.458, 4.327], [1.826, 0.829, 8.11], [5.219, 7.824, 9.86], [2.084, 6.583, 9.697], [6.583, 7.714, 1.808], [6.198, 0.183, 7.081], [4.001, 5.844, 7.291], [4.237, 6.143, 1.469], [7.275, 5.253, 10.582], [2.412, 9.224, 10.586], [5.041, 10.391, 1.928], [9.467, 7.815, 3.51], [4.226, 2.941, 6.47], [9.452, 1.367, 7.891], [6.883, 4.685, 7.196], [4.199, 0.79, 10.002], [1.839, 7.507, 2.485], [7.39, 2.166, 9.996], [4.737, 3.903, 9.561], [4.199, 7.746, 4.217], [8.759, 9.49, 6.4], [10.421, 9.049, 8.809], [6.093, 7.888, 6.606], [0.535, 3.358, 2.976], [3.286, 4.415, 3.756], [1.508, 1.928, 5.418]], "Zr": [[1.24, 5.828, 5.414], [1.98, 0.495, 2.605], [3.019, 8.727, 7.453], [10.419, 1.588, 0.122], [7.294, 9.968, 9.732], [6.329, 2.363, 4.247]]}}, "run_times": ["r²SCAN response to a field in our DFT code, 4 runs (100 to 102 atoms): 26 to 33 s each on one H100."]}